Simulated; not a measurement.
{"series": "Guests as interstitials at the coincidence interface of B20 CoSi(001) with bcc Ta(110)", "what_changes": "the guest", "about": "These values are gathered from the members' own records, and the series may have further members that aren't given here. A pair of members is compared in the methods that have both. The methods disagree on it if two put it in opposite orders, each by more than any stated margin, and it's otherwise too close to tell if one is within that margin. Signs are counted likewise. A percentage is null where the mean size is within the margin. Agreement between methods doesn't show that they're right.", "quantities": [{"quantity": "segregation energy, in eV: the guest's lowest form at the interface less its lowest in the bulk, so negative where it's bound", "methods_and_checks": ["r²SCAN relaxations, from a learned potential's search, with the other methods as single points on those structures, scaled to their own lattices. They're at 0 K, with one guest in a small periodic cell. A guest is kept to its named sort of site, in the bulk too, though it may prefer another. In our tests on 6 cases at interfaces, twice the area moved the lowest segregation energy by 0.04 eV on average (8% of the mean size, and at most 0.11 eV), and the change in the work of separation by 0.07 eV on average (8% of the mean size, and at most 0.18 eV). Harder searches on other potentials found a form over 0.05 eV lower, in the bulk or at the interface, in none of 20 random cases, and on the faces in 4 of 20. None of those tests had a compound wire or SiO2. An added guest in a conducting compound has many forms. Too few measurements could be compared to pass or fail our segregation energies at interfaces. Against the only one, a loosely measured enthalpy at Al's interface with Al₂O₃, r²SCAN bound the guest too weakly, by 57% of the measured size."], "members": [{"member": "H as an interstitial", "note": "r²SCAN gives CoSi moments here that are probably that functional's error, and which have moved its values at such interfaces by up to about 30%. So the other methods are the better guide. In its lowest form at the interface the guest has slipped into or just under the first layer of the Ta, and deeper places there may be lower still. In r²SCAN, at the interface, the cell without the guest is magnetic, which may be an artefact.", "r²SCAN": -1.37, "PBEsol": -1.21, "RPBE": -1.23}, {"member": "C as an interstitial", "note": "r²SCAN gives CoSi moments here that are probably that functional's error, and which have moved its values at such interfaces by up to about 30%. So the other methods are the better guide. In r²SCAN, at the interface, the cell without the guest is magnetic, which may be an artefact.", "r²SCAN": -5.17, "PBEsol": -5.11, "RPBE": -4.8}, {"member": "N as an interstitial", "note": "r²SCAN gives CoSi moments here that are probably that functional's error, and which have moved its values at such interfaces by up to about 30%. So the other methods are the better guide. In r²SCAN, at the interface, the cell without the guest is magnetic, which may be an artefact.", "r²SCAN": -5.34, "PBEsol": -5.31, "RPBE": -5.0}, {"member": "O as an interstitial", "note": "r²SCAN gives CoSi moments here that are probably that functional's error, and which have moved its values at such interfaces by up to about 30%. So the other methods are the better guide. In r²SCAN, in the perfect crystal, the final single point has forces of up to 0.46 eV/Å, so the form may lie somewhat lower. In r²SCAN, at the interface, the cell without the guest is magnetic, which may be an artefact.", "r²SCAN": -5.15, "PBEsol": -5.18, "RPBE": -4.81}, {"member": "F as an interstitial", "note": "r²SCAN gives CoSi moments here that are probably that functional's error, and which have moved its values at such interfaces by up to about 30%. So the other methods are the better guide. In r²SCAN, in the perfect crystal, the final single point has forces of up to 0.46 eV/Å, so the form may lie somewhat lower. In r²SCAN, at the interface, the cell without the guest is magnetic, which may be an artefact.", "r²SCAN": -4.8, "PBEsol": -4.93, "RPBE": -4.52}], "agreement": {"margin": 0.05, "all methods": {"on_each_member's_sign": {"agree": 5, "disagree": 0}, "on_each_pair's_order": {"agree": 9, "disagree": 0, "too_close_to_tell": 1}}, "PBEsol against r²SCAN": {"on_each_member's_sign": {"agree": 5, "disagree": 0}, "on_each_pair's_order": {"agree": 9, "disagree": 0, "too_close_to_tell": 1}, "mean_difference": 0.018, "mean_absolute_difference_as_percent_of_the_mean_size": 1.9, "mean_absolute_difference_in_changes_between_members_as_percent_of_their_mean_size": 8.1}, "RPBE against r²SCAN": {"on_each_member's_sign": {"agree": 5, "disagree": 0}, "on_each_pair's_order": {"agree": 9, "disagree": 0, "too_close_to_tell": 1}, "mean_difference": 0.294, "mean_absolute_difference_as_percent_of_the_mean_size": 6.7, "mean_absolute_difference_in_changes_between_members_as_percent_of_their_mean_size": 6.3}}}, {"quantity": "change in the ideal work of separation, in eV for each guest, when the interface is parted into two free faces, with the guest on the face of the wire", "methods_and_checks": ["r²SCAN relaxations, from a learned potential's search, with the other methods as single points on those structures, scaled to their own lattices. They're at 0 K, with one guest in a small periodic cell. A guest is kept to its named sort of site, in the bulk too, though it may prefer another. In our tests on 6 cases at interfaces, twice the area moved the lowest segregation energy by 0.04 eV on average (8% of the mean size, and at most 0.11 eV), and the change in the work of separation by 0.07 eV on average (8% of the mean size, and at most 0.18 eV). Harder searches on other potentials found a form over 0.05 eV lower, in the bulk or at the interface, in none of 20 random cases, and on the faces in 4 of 20. None of those tests had a compound wire or SiO2. An added guest in a conducting compound has many forms. This sort missed its lab check, of the sign of a guest's effect on adhesion. With the guest in the lowest form that counted on either face, r²SCAN (in some cases r²SCAN+rVV10) had the right sign in 12 of 13 cases where it lowers a measured adhesion, and in 6 of 11 where it raises one (3 of 11 before we found values on oxides' faces unsound, and stopped counting them). With the guest kept on the wire's face those were 9 of 13 and 9 of 11. Most of the measurements are loose, and a bare face can be far more reactive than a real one."], "members": [{"member": "H as an interstitial", "note": "r²SCAN gives CoSi moments here that are probably that functional's error, and which have moved its values at such interfaces by up to about 30%. So the other methods are the better guide. In its lowest form at the interface the guest has slipped into or just under the first layer of the Ta, and deeper places there may be lower still. In r²SCAN, at the interface, the cell without the guest is magnetic, which may be an artefact. In r²SCAN and RPBE, on the faces, the cell without the guest is magnetic, which may be an artefact. The clean CoSi parts more easily within itself, so this isn't where the joint would break, and its own atoms may also gain by staying on the other face.", "r²SCAN": 0.08, "PBEsol": 0.24, "RPBE": 0.16}, {"member": "C as an interstitial", "note": "r²SCAN gives CoSi moments here that are probably that functional's error, and which have moved its values at such interfaces by up to about 30%. So the other methods are the better guide. In r²SCAN, at the interface, the cell without the guest is magnetic, which may be an artefact. In r²SCAN and RPBE, on the faces, the cell without the guest is magnetic, which may be an artefact. The clean CoSi parts more easily within itself, so this isn't where the joint would break, and its own atoms may also gain by staying on the other face.", "r²SCAN": 2.4, "PBEsol": 2.43, "RPBE": 2.31}, {"member": "N as an interstitial", "note": "r²SCAN gives CoSi moments here that are probably that functional's error, and which have moved its values at such interfaces by up to about 30%. So the other methods are the better guide. In r²SCAN, at the interface, the cell without the guest is magnetic, which may be an artefact. In r²SCAN and RPBE, on the faces, the cell without the guest is magnetic, which may be an artefact. The clean CoSi parts more easily within itself, so this isn't where the joint would break, and its own atoms may also gain by staying on the other face.", "r²SCAN": 2.18, "PBEsol": 2.5, "RPBE": 2.19}, {"member": "O as an interstitial", "note": "r²SCAN gives CoSi moments here that are probably that functional's error, and which have moved its values at such interfaces by up to about 30%. So the other methods are the better guide. In r²SCAN, in the perfect crystal, the final single point has forces of up to 0.46 eV/Å, so the form may lie somewhat lower. In r²SCAN, at the interface, the cell without the guest is magnetic, which may be an artefact. In r²SCAN and RPBE, on the faces, the cell without the guest is magnetic, which may be an artefact. The clean CoSi parts more easily within itself, so this isn't where the joint would break, and its own atoms may also gain by staying on the other face.", "r²SCAN": 1.1, "PBEsol": 1.16, "RPBE": 0.85}], "agreement": {"margin": 0.05, "all methods": {"on_each_member's_sign": {"agree": 4, "disagree": 0}, "on_each_pair's_order": {"agree": 5, "disagree": 1}}, "PBEsol against r²SCAN": {"on_each_member's_sign": {"agree": 4, "disagree": 0}, "on_each_pair's_order": {"agree": 5, "disagree": 1}, "mean_difference": 0.142, "mean_absolute_difference_as_percent_of_the_mean_size": 9.9, "mean_absolute_difference_in_changes_between_members_as_percent_of_their_mean_size": 12.1}, "RPBE against r²SCAN": {"on_each_member's_sign": {"agree": 4, "disagree": 0}, "on_each_pair's_order": {"agree": 6, "disagree": 0}, "mean_difference": -0.0625, "mean_absolute_difference_as_percent_of_the_mean_size": 7.5, "mean_absolute_difference_in_changes_between_members_as_percent_of_their_mean_size": 13.6}}}, {"quantity": "change in the ideal work of separation, in eV for each guest, when the interface is parted into two free faces, with the guest on the face of the other material", "methods_and_checks": ["r²SCAN relaxations, from a learned potential's search, with the other methods as single points on those structures, scaled to their own lattices. They're at 0 K, with one guest in a small periodic cell. A guest is kept to its named sort of site, in the bulk too, though it may prefer another. In our tests on 6 cases at interfaces, twice the area moved the lowest segregation energy by 0.04 eV on average (8% of the mean size, and at most 0.11 eV), and the change in the work of separation by 0.07 eV on average (8% of the mean size, and at most 0.18 eV). Harder searches on other potentials found a form over 0.05 eV lower, in the bulk or at the interface, in none of 20 random cases, and on the faces in 4 of 20. None of those tests had a compound wire or SiO2. An added guest in a conducting compound has many forms. This sort missed its lab check, of the sign of a guest's effect on adhesion. With the guest in the lowest form that counted on either face, r²SCAN (in some cases r²SCAN+rVV10) had the right sign in 12 of 13 cases where it lowers a measured adhesion, and in 6 of 11 where it raises one (3 of 11 before we found values on oxides' faces unsound, and stopped counting them). With the guest kept on the wire's face those were 9 of 13 and 9 of 11. Most of the measurements are loose, and a bare face can be far more reactive than a real one."], "members": [{"member": "H as an interstitial", "note": "r²SCAN gives CoSi moments here that are probably that functional's error, and which have moved its values at such interfaces by up to about 30%. So the other methods are the better guide. In its lowest form at the interface the guest has slipped into or just under the first layer of the Ta, and deeper places there may be lower still. In r²SCAN, at the interface, the cell without the guest is magnetic, which may be an artefact. In r²SCAN and RPBE, on the faces, the cell without the guest is magnetic, which may be an artefact. The clean CoSi parts more easily within itself, so this isn't where the joint would break, and its own atoms may also gain by staying on the other face.", "r²SCAN": -0.61, "PBEsol": -0.51, "RPBE": -0.58}, {"member": "C as an interstitial", "note": "r²SCAN gives CoSi moments here that are probably that functional's error, and which have moved its values at such interfaces by up to about 30%. So the other methods are the better guide. In r²SCAN, at the interface, the cell without the guest is magnetic, which may be an artefact. In r²SCAN and RPBE, on the faces, the cell without the guest is magnetic, which may be an artefact. The clean CoSi parts more easily within itself, so this isn't where the joint would break, and its own atoms may also gain by staying on the other face.", "r²SCAN": -0.79, "PBEsol": -0.51, "RPBE": -0.66}, {"member": "N as an interstitial", "note": "r²SCAN gives CoSi moments here that are probably that functional's error, and which have moved its values at such interfaces by up to about 30%. So the other methods are the better guide. In r²SCAN, at the interface, the cell without the guest is magnetic, which may be an artefact. In r²SCAN and RPBE, on the faces, the cell without the guest is magnetic, which may be an artefact. The clean CoSi parts more easily within itself, so this isn't where the joint would break, and its own atoms may also gain by staying on the other face.", "r²SCAN": -0.97, "PBEsol": -0.75, "RPBE": -0.88}, {"member": "O as an interstitial", "note": "r²SCAN gives CoSi moments here that are probably that functional's error, and which have moved its values at such interfaces by up to about 30%. So the other methods are the better guide. In r²SCAN, in the perfect crystal, the final single point has forces of up to 0.46 eV/Å, so the form may lie somewhat lower. In r²SCAN, at the interface, the cell without the guest is magnetic, which may be an artefact. In r²SCAN and RPBE, on the faces, the cell without the guest is magnetic, which may be an artefact. The clean CoSi parts more easily within itself, so this isn't where the joint would break, and its own atoms may also gain by staying on the other face.", "r²SCAN": -1.23, "PBEsol": -1.03, "RPBE": -1.32}], "agreement": {"margin": 0.05, "all methods": {"on_each_member's_sign": {"agree": 4, "disagree": 0}, "on_each_pair's_order": {"agree": 5, "disagree": 0, "too_close_to_tell": 1}}, "PBEsol against r²SCAN": {"on_each_member's_sign": {"agree": 4, "disagree": 0}, "on_each_pair's_order": {"agree": 5, "disagree": 0, "too_close_to_tell": 1}, "mean_difference": 0.2, "mean_absolute_difference_as_percent_of_the_mean_size": 22.2, "mean_absolute_difference_in_changes_between_members_as_percent_of_their_mean_size": 27.5}, "RPBE against r²SCAN": {"on_each_member's_sign": {"agree": 4, "disagree": 0}, "on_each_pair's_order": {"agree": 6, "disagree": 0}, "mean_difference": 0.04, "mean_absolute_difference_as_percent_of_the_mean_size": 9.4, "mean_absolute_difference_in_changes_between_members_as_percent_of_their_mean_size": 35.3}}}]}